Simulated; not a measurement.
{"formula": "ZrSiO4", "space_group": "I4_1/amd", "property": "an insulator's onset of absorption, refractive index and limiting solar efficiency", "method": {"name": "an absorption spectrum, starting from the crystal as relaxed in r²SCAN", "program": "dft", "settings": {"gap": "G0W0", "wavelength": 589, "thickness": 500}, "run_in": "r²SCAN", "by_quantity": ["optical gap: r²SCAN with independent particles and G₀W₀'s gap, where absorption reaches 1 per μm; by direct transitions alone, 0.32 eV above the indirect gap", "band gap: G₀W₀ from r²SCAN", "birefringence: r²SCAN with independent particles and G₀W₀'s gap, at 589 nm; in size", "birefringence: r²SCAN with independent particles and G₀W₀'s gap, at long wavelengths; in size", "electronic permittivity: r²SCAN with independent particles and G₀W₀'s gap; a mean over directions", "refractive index: r²SCAN with independent particles and G₀W₀'s gap, at 589 nm; a mean over directions", "refractive index: r²SCAN with independent particles and G₀W₀'s gap, at long wavelengths; a mean over directions"], "in_general": "Direct transitions are summed as independent particles, usually on r²SCAN's bands, and all are moved by one shift, to the chosen method's least direct gap. Excitons, local fields, phonons and spin–orbit coupling are left out. Abbe numbers are typically a quarter too high, and absorption near the edge is often only half the measured. The DFT code gives the shifted dielectric function and the gap's transitions, from few k-points, since it interpolates by k·p theory. Our own scripts work out the absorption, indices, Kane energy and a film's limiting efficiency under NREL's ASTM G173 spectrum.", "caveats": ["A shift to G₀W₀'s gap, with no excitons to draw the absorption back down, tends to make the index and its dispersion too low, most where the gap is wide."]}, "notes": ["A shift to G₀W₀'s gap, with no excitons to draw the absorption back down, tends to make the index and its dispersion too low, most where the gap is wide. Our tests of the index and the Abbe number were with HSE06's gap."], "structure": {"origin_choice": 2, "cell": {"a": 6.624, "c": 5.988}, "sites": [["Zr", "4a", 0, 0.75, 0.125], ["Si", "4b", 0, 0.25, 0.375], ["O", "16h", 0, 0.066, 0.1959]], "relaxed_in": "r²SCAN", "starting_structure": "a measured one from the Crystallography Open Database"}, "values": {"photon_energy_at_which_absorption_reaches_1_per_μm_in_eV": "7.62 (by direct transitions alone, 0.32 eV above the indirect gap)", "height_of_the_onset_of_absorption_above_the_band_gap_in_eV": 0.32, "Kane_energy_of_the_transition_across_the_least_direct_gap_in_eV": 0.03, "spread_of_the_onset_of_absorption_between_polarisations_in_eV": 0.0, "absorption_coefficient_at_589_nm_in_per_μm": 0, "limiting_solar_efficiency_of_a_film_500_nm_thick_in_%": 0, "refractive_index_at_589_nm": 1.86, "refractive_index_at_589_nm_if_that_lies_below_the_direct_gap": 1.86, "long-wave_refractive_index_by_independent_particles": 1.84, "electronic_permittivity_by_independent_particles": 3.4, "birefringence_at_589_nm": 0.056, "birefringence_at_589_nm_if_that_lies_below_the_direct_gap": 0.056, "long-wave_birefringence_by_independent_particles": 0.054, "Abbe_number": 62.6, "band_gap_by_G₀W₀_to_which_the_spectrum_is_moved_in_eV": 7.3}, "notes_on_the_results": {"notes": ["Optical spectrum by independent particles, in the DFT code with r²SCAN, without excitons, local fields, phonons or spin–orbit coupling. Every transition is moved up by 2.13 eV, which makes the least direct gap the same as in G₀W₀ from r²SCAN, 7.59 eV. The band gap in G₀W₀ from r²SCAN is 7.30 eV, and without phonons nothing is absorbed between the two.", "The transition across r²SCAN's least direct gap, at Γ, is weak: its Kane energy 2|p|²/m is 0.03 eV, as a mean over polarisations (0.00 across c and 0.09 along c). The first one at that point whose mean Kane energy is 1 eV or more lies 0.93 eV higher.", "Averaged over polarisations, absorption reaches 1 per μm (10⁴ cm⁻¹) at 7.62 eV, which is 0.32 eV above the band gap of 7.30 eV, and 10 per μm at 7.71 eV. At 589 nm (2.10 eV) there is none.", "Up to 15 eV, the mean ε₂ has peaks of 3.4 at 8.1 eV, 6.4 at 10.2 eV, 4.8 at 11.1 eV and 3.7 at 12.6 eV.", "With the ions held, the mean permittivity is 3.40 in the static limit, for a long-wave index of 1.84 and a birefringence of 0.054. At 589 nm the mean refractive index is 1.86 (1.85 across c and 1.90 along c), with a birefringence of 0.056. The mean index rises by 0.0138 from 656 to 486 nm, for an Abbe number of 62.6.", "So wide a gap takes little sunlight: a film 500 nm thick would have a limiting efficiency of 0.0%."]}, "run_times": {"this_calculation": ["G₀W₀@r²SCAN quasiparticle energies with their ground state, 6 runs (12 atoms): from 14 s (4 k-points, 338 bands, 100 eV screening cutoff) to 4.3 min (4×4×4 k-mesh, 338 bands, 100 eV screening cutoff) on 4 vCPUs (Intel Xeon), summing to 11 min.", "r²SCAN single point with independent-particle optics, 2 runs (12 atoms, 5×5×5 k-mesh): 7 s (1 k-point for the optics, 31 empty bands) and 47 s (42 empty bands) on 4 vCPUs (Intel Xeon).", "Together these used 49 vCPU-minutes."]}}